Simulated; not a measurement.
{"subject": "Diffusion of one Pt adatom on Ir(100)", "series": ["Adatoms on Ir(100), in which the adatom changes", "Pt adatoms on metals' fcc (100) faces, in which the substrate's metal changes"], "substrate": "The cell has Ir₈₀ and one adatom, in 10.84 × 10.84 Å at 90°, and is 23.2 Å high. It was cut from the fcc crystal (a = 3.834 Å in r²SCAN+rVV10), with close-packed rows along x, and its lowest 32 atoms are held. The clean slab was relaxed in each semilocal method, also from one random shake, which found nothing lower by over 0.02 eV. No other reconstruction was tried, whatever the real face does.", "method": {"r²SCAN+rVV10": "Plane-wave PAW in the DFT code, with a cutoff of 570 eV (the middle of a smooth one), 3 × 3 k-points centred on Γ, Gaussian smearing of 0.15 eV extrapolated to zero, and a dipole correction. Spin is collinear, with a free moment. Each site and saddle is converged to 0.03 eV/Å on DFT's own forces, and each saddle's DFT curvature along its path is negative or nearly zero, unless a doubt says otherwise. Forces had an SCF tolerance of 1e-6 eV an atom, which is looser than the default. Each energy had the default, and the program's search for lower electronic states.", "PBEsol": "Converged in the same way at its own lattice constant (-0.1%), with a cutoff of 420 eV. Its points began at r²SCAN+rVV10's, and it had no search of its own for other sites or paths.", "RPBE": "Converged in the same way at its own lattice constant (+1.4%), with a cutoff of 420 eV. Its points began at r²SCAN+rVV10's, and it had no search of its own for other sites or paths.", "search": "The learned potential PET-MAD-S v1.6.0 and then PET-OMAD-S v1.0.0, corrected to this case's 20 r²SCAN+rVV10 points, proposed the structures. From 5 unlike places it found 1 site and traced 1 path between sites, and 2 exchanges with one surface atom, of which DFT followed the lowest if it came within about 0.6 eV of the hops. Every energy here is DFT's, but which sites a saddle joins, and the stability of each point in other directions, rest on that corrected potential.", "left_out": "The energies have no zero-point or thermal part, and no spin–orbit coupling. The cell is neutral, and the surface has no defects but those named."}, "known_errors": ["Against 87 measured barriers on flat faces, mostly of metals, r²SCAN+rVV10's median error is 26% (0.08 eV), more often too high than too low, which misses our mark of 20%. Between cases that share an adatom or a substrate and differ by over 0.1 eV, it has the right order in 169 of 186 pairs, with a mean error of 47% of the mean difference. The measurements have errors too, and those of different laboratories sometimes differ severalfold. On the 67 that all three have, the median errors are 25% in r²SCAN+rVV10, 26% in PBEsol and 19% in RPBE.", "Against 26 measured adsorption energies of metal atoms, nearly all on metals, r²SCAN+rVV10's median error is 26% (0.53 eV; always guessing the measured median gives 15%), and it binds too strongly in 21. That misses our mark of 10%.", "A harder search from other starts, begun on another potential, was made for 24 random cases of this sort. It changed none of 31 barriers by over 0.03 eV, and 2 more had a value in only one of the searches. Rearranged structures are only met by chance, and it met one over 0.1 eV below the usual search's lowest in 1 of those cases. In one its lowest site was 1.6 eV (20%) higher.", "In 15 random cases on flat metals, two more layers with a finer k-mesh and more vacuum changed barriers by a mean of 0.01 eV (2% of their mean size) and at most 0.03 eV, and adsorption energies by a mean of 0.04 eV (1% or less of their mean size) and at most 0.14 eV. In 1 case the larger cell gave no barrier. In one more the two cells' lowest sites were unlike structures, 2.8 eV apart.", "In 11 random cases on flat metals, a wider cell changed barriers by a mean of 0.01 eV (3% of their mean size) and at most 0.07 eV, and adsorption energies by a mean of 0.04 eV (1% of their mean size) and at most 0.11 eV. In one more the two cells' lowest sites were unlike structures, 1.1 eV apart."], "meanings": "An adsorption energy is from the clean slab and the free atom, and is negative where the atom binds. A barrier for hopping is the highest saddle on the lowest route that was found from the adatom's lowest site to a copy of it, less that site's energy. A structure counts as rearranged, and not as a site, if an atom of the slab has left its place, or if the adatom lies over 2 Å below where it would touch the slab from above (by covalent radii). In an exchange the adatom takes a surface atom's place, and that atom becomes the adatom. Its barrier also counts from the lowest site.", "energies_eV": {"barrier for hopping, in the easiest direction": {"r²SCAN+rVV10": 1.048, "PBEsol": 1.072, "RPBE": 0.895}, "barrier for exchange with a surface atom": {"r²SCAN+rVV10": 1.049, "PBEsol": 1.169, "RPBE": 1.006}, "adsorption energy": {"r²SCAN+rVV10": -6.193, "PBEsol": -6.412, "RPBE": -5.091}}, "agreement_between_methods": ["The barrier for hopping spans 0.177 eV among these 3 methods, or 18% of their mean size.", "The adsorption energy spans 1.321 eV among these 3 methods, or 22% of their mean size.", "Of the easiest hop and exchange, the easiest hop is lower in PBEsol and RPBE, while the two lie within 0.02 eV in r²SCAN+rVV10.", "They agree on the sign of each energy that more than one of them gives."], "rates_per_second": {"about": "At 25, 100, 250 and 400 °C, for crossing one copy of that saddle from the site that its barrier counts from, by transition-state theory with no tunnelling or recrossing. Every method takes r²SCAN+rVV10's prefactors, which treat the adatom alone, on a held slab, as a quantum harmonic oscillator. The prefactors haven't been checked against measurements, and an error of 0.1 eV in a barrier changes a rate 49-fold at 25 °C and 5.6-fold at 400 °C.", "hopping, in the easiest direction": {"prefactor": "2.1e12, 2.1e12, 2.1e12, 2.1e12 (from vibrations of 2.6, 2.6 and 4.3 THz at the site, and 3.1 and 4.6 THz across the saddle)", "r²SCAN+rVV10": "4.0e-6, 1.5e-2, 1.7e2, 3.0e4", "PBEsol": "1.6e-6, 6.9e-3, 9.8e1, 2.0e4", "RPBE": "1.5e-3, 1.7e0, 5.0e3, 4.1e5", "fastest_over_slowest": "9.8e2, 2.5e2, 51, 21"}, "exchange with a surface atom": {"prefactor": "2.1e12, 2.1e12, 2.1e12, 2.1e12 (assumed to be that for hopping in the easiest direction, so these rates may be tenfold off or more)", "r²SCAN+rVV10": "3.9e-6, 1.4e-2, 1.6e2, 2.9e4", "PBEsol": "3.6e-8, 3.4e-4, 1.1e1, 3.7e3", "RPBE": "2.1e-5, 5.4e-2, 4.2e2, 6.1e4", "fastest_over_slowest": "5.7e2, 1.6e2, 37, 17"}}, "routes_in_r²SCAN+rVV10": {"barrier for hopping, in the easiest direction": "Routes of this height span the whole plane. On the corrected potential one of them has 1 move, of 2.7 Å, and advances by (0.0, 2.7) Å.", "barrier for exchange with a surface atom": "On the corrected potential the Ir atom that is pushed out ends 3.9 Å from where the adatom was."}, "sites_and_saddles_in_r²SCAN+rVV10": {"lowest site": {"place": "a fourfold hollow", "nearest_neighbours_A": "2 Ir at 2.60, 2 Ir at 2.61", "height_over_the_clean_slab's_outermost_atom_A": 1.76, "most_displaced_atom_of_the_slab": "Ir, by 0.05 Å", "adatom's_Bader_charge_e": -0.18, "adatom's_Hirshfeld_moment_muB": 0.0, "change_in_the_work_function_eV": -0.29, "atoms_around_the_adatom_A": "Pt 0.00 0.00 0.00; Ir 1.38 1.38 -1.72; Ir 1.38 -1.38 -1.72; Ir -1.38 -1.38 -1.72; Ir -1.38 1.38 -1.72; Ir 0.00 0.00 -3.56"}, "saddle of the hop": {"energy_over_the_lowest_site_eV": 1.048, "place": "a bridge", "nearest_neighbours_A": "2 Ir at 2.43", "height_over_the_clean_slab's_outermost_atom_A": 1.97, "most_displaced_atom_of_the_slab": "Ir, by 0.14 Å", "adatom's_Bader_charge_e": -0.18, "adatom's_Hirshfeld_moment_muB": 0.0, "change_in_the_work_function_eV": -0.31, "adatom's_rough_share_of_the_motion_along_the_path": 0.98, "atoms_around_the_adatom_A": "Pt 0.00 0.00 0.00; Ir -1.49 0.00 -1.93; Ir 1.49 0.00 -1.93; Ir -1.37 2.72 -1.96; Ir 1.37 2.72 -1.96; Ir -1.37 -2.72 -1.96; Ir 1.37 -2.72 -1.96; Ir 0.00 1.35 -3.75; Ir 0.00 -1.35 -3.75"}, "saddle of the exchange": {"energy_over_the_lowest_site_eV": 1.049, "nearest_neighbours_A": "1 Ir at 2.47, 2 Ir at 2.50, 1 Ir at 2.91", "height_over_the_clean_slab's_outermost_atom_A": 0.84, "most_displaced_atom_of_the_slab": "Ir, by 2.30 Å, with its neighbours 2 Ir at 2.46, 1 Pt at 2.47, 1 Ir at 2.64 Å", "adatom's_Bader_charge_e": -0.14, "adatom's_Hirshfeld_moment_muB": 0.12, "cell's_moment_muB": 1.15, "change_in_the_work_function_eV": -0.18, "adatom's_rough_share_of_the_motion_along_the_path": 0.79, "atoms_around_the_adatom_A": "Pt 0.00 0.00 0.00; Ir -1.67 -1.67 0.73; Ir 2.31 -0.49 -0.82; Ir -0.49 2.31 -0.82; Ir 0.87 0.87 -2.64; Ir 2.24 2.24 -0.84; Ir -0.47 -3.18 -0.79; Ir -3.18 -0.47 -0.80; Ir 0.87 -1.82 -2.63; Ir -1.82 0.87 -2.63; Ir -1.82 -1.82 -2.66; Ir 2.24 -3.19 -0.85; Ir -3.19 2.24 -0.85"}, "end of the exchange": {"nearest_neighbours_A": "1 Ir at 2.59, 1 Ir at 2.67, 2 Ir at 2.69, 2 Ir at 2.76, 2 Ir at 2.80, 1 Ir at 2.83", "height_over_the_clean_slab's_outermost_atom_A": 0.16, "most_displaced_atom_of_the_slab": "Ir, by 2.61 Å, with its neighbours 1 Ir at 2.48, 2 Ir at 2.52, 1 Pt at 2.59 Å", "place": "in the place of the atom that it pushed out", "adatom's_Bader_charge_e": -0.19, "adatom's_Hirshfeld_moment_muB": 0.06, "cell's_moment_muB": 1.46, "change_in_the_work_function_eV": -0.34, "atoms_around_the_adatom_A": "Pt 0.00 0.00 0.00; Ir -1.49 -1.49 1.51; Ir 1.28 1.28 -1.96; Ir 2.69 -0.06 -0.16; Ir -0.06 2.69 -0.16; Ir 1.30 -1.43 -1.97; Ir -1.43 1.30 -1.97; Ir -0.04 -2.80 -0.08; Ir -2.80 -0.04 -0.08; Ir -1.44 -1.44 -1.97; Ir 2.65 2.65 -0.17; Ir 2.65 -2.79 -0.17; Ir -2.79 2.65 -0.17; Ir -0.07 -0.07 -3.89; Ir -2.83 -2.83 -0.10"}}, "clean_surface": {"work_function_eV": {"r²SCAN+rVV10": 5.73, "PBEsol": 5.68, "RPBE": 5.4}, "top_layer's_d_band_centre_from_the_Fermi_level_eV": {"r²SCAN+rVV10": {"Ir": -2.19}}}, "free_atom": {"moment_muB": {"r²SCAN+rVV10": 2.0, "PBEsol": 2.0, "RPBE": 2.0}, "has_fractional_occupations_in": ["PBEsol"]}, "run_times": ["r²SCAN+rVV10 relaxation of a bulk metal in the DFT code (1 atoms): 12 s on 8 vCPUs (AMD EPYC).", "r²SCAN+rVV10 relaxation of a clean slab (80 atoms): 676 s on 16 vCPUs (AMD EPYC).", "search for sites and paths on the learned potential PET-MAD-S v1.6.0 (81 atoms): 153 s on 8 vCPUs (Intel Xeon).", "r²SCAN+rVV10 single points that steer the search in the DFT code, 3 runs (81 atoms): 26 to 32 s each on one H100.", "search for sites and paths on the learned potential PET-OMAD-S v1.0.0, corrected to the DFT points so far, 2 runs (81 atoms): 133 to 191 s each on 8 vCPUs (AMD EPYC).", "r²SCAN+rVV10 points that settle a minimum, and its search for lower states, in the DFT code, 2 runs (81 atoms): 56 to 63 s each on one H100.", "r²SCAN+rVV10 points that settle a saddle, and its search for lower states, in the DFT code, 3 runs (81 atoms): 66 to 84 s each on one H100.", "r²SCAN+rVV10 single point of a clean slab, with the search for lower states, in the DFT code (80 atoms): 773 s on 16 vCPUs (AMD EPYC).", "r²SCAN+rVV10 states of a free atom in the DFT code (1 atoms): 323 s on 8 vCPUs (AMD EPYC).", "r²SCAN+rVV10 single points for the adatom's vibrations in the DFT code, 2 runs (81 atoms): 29 to 34 s each on one H100.", "PBEsol relaxation of a bulk metal in the DFT code (1 atoms): 8 s on 8 vCPUs (AMD EPYC).", "PBEsol relaxation of a clean slab, 2 runs (80 atoms): 42 to 250 s each on 16 vCPUs (AMD EPYC).", "PBEsol single point of a clean slab, with the search for lower states, in the DFT code (80 atoms): 277 s on 16 vCPUs (AMD EPYC).", "PBEsol states of a free atom in the DFT code (1 atoms): 16 s on 8 vCPUs (AMD EPYC).", "PBEsol points that settle a minimum, and its search for lower states, in the DFT code (81 atoms): 38 s on one H100.", "PBEsol points that settle a saddle, and its search for lower states, in the DFT code, 3 runs (81 atoms): 37 to 41 s each on one H100.", "RPBE relaxation of a bulk metal in the DFT code (1 atoms): 9 s on 8 vCPUs (AMD EPYC).", "RPBE relaxation of a clean slab, 2 runs (80 atoms): 30 to 284 s each on 16 vCPUs (AMD EPYC).", "RPBE single point of a clean slab, with the search for lower states, in the DFT code (80 atoms): 300 s on 16 vCPUs (AMD EPYC).", "RPBE states of a free atom in the DFT code (1 atoms): 24 s on 8 vCPUs (AMD EPYC).", "RPBE points that settle a minimum, and its search for lower states, in the DFT code (81 atoms): 44 s on one H100.", "RPBE points that settle a saddle, and its search for lower states, in the DFT code, 3 runs (81 atoms): 37 to 40 s each on one H100."]}